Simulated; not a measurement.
{"material": "amorphous SiO₂/largely crystalline HfO₂ with an oxide layer of 75% Li and 25% Ta", "family": "dipole layers between amorphous silica and largely crystalline hafnia", "design": {"dopant": "Ta", "codopant": "Li", "share": 75}, "added_cations_1e14_per_cm2": {"Li": 5.44, "Ta": 1.81}, "method": "Learned potentials made this structure. NEP89 quenched the two films, and PET-MAD relaxed them, and then, with every mass set to 25 u, melted the middle of the stack at 5000 K, held it at 3200 K for 4.5 ps, cooled it to 1400 K in 9 ps and then to 100 K, and relaxed it. r²SCAN at 500 eV (PAW, Γ point, dipole correction) then relaxed it for up to 12 steps, towards 0.12 eV/Å. Atoms tagged 0 stayed where the potentials put them, and those tagged 2 moved as one body. The undoped stacks' and crystalline oxides' values were calculated beforehand in the DFT code, with the same PAW files. A threshold shift is the vacuum step of a blank, which is the same stack with a layer of HfO₂, less this stack's.", "check_against_measurements": "This method missed its check: for six elements, differences between mean shifts were 0.32 V off, where 0.25 was allowed and predicting no change gives 0.44. That supports a large change's direction, and not its size. The other quantities are unchecked. No measured shift was compared for Li.", "limits": "There is no silicon channel, gate metal or fixed charge, and the layer was put at the interface by hand. The potentials have no explicit long-range electrostatics. PET-MAD's energies favour large dipoles more than r²SCAN's do, so it probably exaggerates differences between layers. The slab's free faces can set its gap. The melt's height is fixed by an assumed volume for each oxide, which the added thickness mostly repeats.", "note": "This is one small glass. Its step scatters from glass to glass by 0.6 to 1.2 V, depending on the layer, so only the mean of many is a prediction. A state's shares are as the DFT code divides it among the atoms, and another division would give other shares.", "zero_of_the_shifts": "The blank only adds HfO₂ to HfO₂, which should shift nothing, yet its vacuum step lies 0.26 ± 0.05 V from that of the stack with no layer, for an unknown cause. So the zero of these shifts is unsure by about that much, and those from the blank were mostly more negative than the measured ones.", "threshold_shift_of_all_cells_V": {"mean": -0.899, "standard_error": 0.077, "cells": 127, "mean_from_the_stack_with_no_layer": -0.644}, "r2SCAN": {"vacuum_step_hafnia_less_silica_eV": -0.44, "slab_gap_eV": 3.611, "highest_filled_state_shares": {"O": 0.95, "Si": 0.0, "Hf": 0.05, "Li": 0.0, "Ta": 0.0}, "lowest_empty_state_shares": {"O": 0.33, "Si": 0.03, "Hf": 0.0, "Li": 0.01, "Ta": 0.63}, "threshold_shift_V": -1.262, "largest_force_left_eV_per_angstrom": 0.094, "dopants": {"Li": {"effective_coordination_number": 3.45, "oxygen_bond_angstrom": 1.974, "share_of_its_oxygens_on_Si": 0.82, "share_of_its_oxygens_on_Hf": 0.29}, "Ta": {"effective_coordination_number": 4.39, "oxygen_bond_angstrom": 1.892, "share_of_its_oxygens_on_Si": 0.56, "share_of_its_oxygens_on_Hf": 0.44}}, "Si_O_Si_bridges": 41, "oxygens_on_one_Si": 14, "O_O_bonds": 0}, "structure_from_the_learned_potentials": {"cell_angstrom": [10.5, 10.5, 28.0], "elements": "O O O O O Si Si Si Si O Si Si O O O O O O O O Si Si O O Si Si O O O O Si O O Si Si O O Si O O Si Si Si Si O Si O O O O O O Si Si O O O Si O O O O O Si O O O O O Si O O Hf O Hf Hf Hf Hf O O O O O O O O O O O Hf O O O O O O O O O O O O O O Hf Hf Hf O O O O O Hf Hf Hf O O O O O Hf Hf Hf Hf Hf Hf O Hf O Hf Hf O O O O O Hf Hf O O Hf O O O Li Li Li O O Li O O Ta O O Li O O Ta Li", "tags": "0110100111100100111001010110001111000011111110111000011100000000001110012211112111212112212221211212122112122121212112121221222211221111212221121111111111111111", "positions_angstrom": [[1.5, 6.109, 8.582], [0.911, 7.114, 14.524], [9.26, 0.48, 9.71], [9.453, 1.032, 5.255], [2.721, 9.74, 10.885], [4.208, 8.184, 6.26], [9.647, 2.476, 6.05], [8.466, 6.095, 11.069], [1.264, 9.033, 11.033], [5.296, 8.698, 11.477], [7.114, 4.046, 9.47], [3.072, 6.487, 8.448], [7.533, 4.379, 7.951], [1.599, 7.831, 12.081], [8.498, 3.562, 5.636], [2.8, 2.696, 7.574], [1.981, 1.629, 9.712], [1.282, 2.86, 12.016], [7.141, 6.954, 10.628], [9.347, 2.106, 7.613], [7.524, 4.675, 6.365], [2.037, 7.823, 13.68], [7.769, 8.031, 7.694], [3.019, 4.007, 10.324], [6.704, 9.218, 7.724], [0.235, 7.082, 8.954], [8.554, 5.945, 12.664], [3.265, 4.152, 5.49], [8.193, 6.123, 5.98], [9.105, 8.671, 5.454], [2.387, 2.619, 10.933], [6.194, 0.621, 10.952], [0.091, 9.981, 11.684], [7.084, 1.901, 11.488], [9.963, 10.041, 5.766], [0.976, 9.902, 5.247], [5.645, 8.907, 6.538], [2.952, 1.328, 8.439], [8.049, 9.209, 11.224], [1.624, 3.298, 19.161], [4.268, 4.994, 10.484], [3.473, 0.005, 14.403], [9.1, 10.44, 11.208], [4.216, 5.558, 13.601], [9.751, 6.577, 10.149], [2.338, 2.895, 6.017], [8.494, 1.215, 12.014], [3.758, 6.478, 9.934], [5.589, 4.492, 9.734], [3.351, 7.867, 7.613], [0.69, 3.065, 5.885], [9.98, 10.101, 7.388], [4.397, 5.188, 6.128], [6.68, 8.496, 10.666], [6.139, 9.05, 9.22], [4.57, 5.34, 12.017], [5.934, 4.643, 5.925], [2.359, 10.478, 5.862], [3.961, 5.355, 7.696], [3.424, 9.337, 5.44], [2.252, 0.192, 7.494], [2.692, 1.472, 5.267], [4.458, 0.77, 8.702], [8.807, 7.499, 6.587], [10.143, 7.243, 7.45], [4.354, 6.725, 5.513], [0.837, 8.463, 9.585], [8.184, 4.628, 10.488], [7.207, 2.478, 9.9], [9.003, 0.622, 8.17], [7.481, 0.161, 7.74], [2.739, 1.437, 14.339], [3.995, 5.053, 22.324], [5.145, 3.302, 22.749], [8.153, 8.675, 18.655], [2.81, 3.04, 15.678], [5.686, 3.524, 17.213], [0.348, 10.356, 17.121], [10.395, 3.311, 22.753], [4.599, 5.267, 17.935], [4.402, 8.095, 17.6], [3.773, 2.852, 17.678], [2.703, 3.309, 22.7], [5.655, 5.738, 14.281], [5.466, 5.053, 20.935], [9.575, 5.471, 15.817], [0.691, 3.098, 14.8], [5.465, 8.555, 20.933], [10.392, 10.31, 22.748], [5.473, 10.128, 17.323], [7.95, 10.309, 22.698], [7.992, 8.558, 20.741], [5.466, 1.556, 20.93], [6.816, 5.117, 16.537], [2.7, 10.306, 22.696], [1.431, 10.32, 19.082], [8.086, 7.4, 15.011], [2.744, 1.561, 20.741], [1.613, 1.443, 16.88], [2.743, 8.56, 20.736], [1.56, 8.803, 16.969], [5.142, 10.305, 22.746], [5.14, 6.803, 22.748], [1.932, 6.764, 18.985], [5.933, 6.756, 17.402], [1.331, 10.311, 21.223], [2.603, 1.537, 18.665], [7.994, 5.057, 20.743], [10.391, 6.808, 22.749], [9.958, 9.692, 15.519], [7.949, 6.812, 22.699], [4.897, 3.036, 15.409], [6.584, 3.305, 21.223], [7.902, 1.594, 18.567], [1.334, 3.312, 21.225], [3.943, 10.478, 18.553], [6.86, 8.651, 17.061], [7.995, 1.561, 20.742], [6.766, 10.329, 19.088], [7.952, 3.309, 22.7], [7.662, 5.598, 14.49], [3.993, 8.554, 22.321], [9.243, 8.558, 22.326], [2.642, 4.939, 18.481], [6.58, 6.805, 21.224], [9.246, 5.058, 22.327], [2.699, 6.81, 22.692], [3.998, 1.555, 22.324], [9.216, 10.474, 18.346], [9.893, 7.701, 15.734], [6.582, 10.306, 21.223], [0.215, 8.56, 20.936], [9.264, 2.591, 17.352], [6.686, 3.171, 19.01], [6.873, 6.983, 19.063], [3.454, 7.011, 13.617], [9.247, 1.56, 22.328], [2.707, 8.614, 18.54], [0.216, 1.564, 20.937], [2.744, 5.055, 20.739], [1.329, 6.809, 21.22], [9.601, 7.823, 17.695], [6.511, 1.46, 17.052], [0.215, 5.059, 20.934], [6.622, 2.501, 14.439], [6.166, 1.128, 9.0], [1.319, 4.214, 13.27], [2.371, 9.345, 14.122], [8.255, 3.495, 14.753], [4.484, 2.689, 13.178], [4.395, 10.302, 15.686], [4.494, 10.485, 13.124], [4.412, 0.059, 11.272], [3.736, 1.855, 11.537], [3.175, 4.388, 14.023], [1.001, 1.69, 13.433], [6.351, 2.723, 12.603], [1.91, 4.547, 16.704], [9.743, 3.636, 15.845], [3.878, 7.482, 11.601]]}, "structure_after_r2SCAN": {"cell_angstrom": [10.5, 10.5, 28.0], "elements": "O O O O O Si Si Si Si O Si Si O O O O O O O O Si Si O O Si Si O O O O Si O O Si Si O O Si O O Si Si Si Si O Si O O O O O O Si Si O O O Si O O O O O Si O O O O O Si O O Hf O Hf Hf Hf Hf O O O O O O O O O O O Hf O O O O O O O O O O O O O O Hf Hf Hf O O O O O Hf Hf Hf O O O O O Hf Hf Hf Hf Hf Hf O Hf O Hf Hf O O O O O Hf Hf O O Hf O O O Li Li Li O O Li O O Ta O O Li O O Ta Li", "tags": "0110100111100100111001010110001111000011111110111000011100000000001110012211112111212112212221211212122112122121212112121221222211221111212221121111111111111111", "positions_angstrom": [[1.5, 6.109, 8.582], [1.056, 7.361, 14.598], [9.286, 0.47, 9.701], [9.453, 1.032, 5.255], [2.769, 9.84, 10.869], [4.208, 8.184, 6.26], [9.647, 2.476, 6.05], [8.521, 6.16, 11.076], [1.352, 9.065, 11.042], [5.329, 8.726, 11.492], [7.181, 4.105, 9.5], [3.072, 6.487, 8.448], [7.533, 4.379, 7.951], [1.782, 7.931, 12.139], [8.498, 3.562, 5.636], [2.8, 2.696, 7.574], [2.016, 1.694, 9.723], [1.421, 2.937, 12.064], [7.163, 6.968, 10.637], [9.347, 2.106, 7.613], [7.524, 4.675, 6.365], [2.212, 8.003, 13.748], [7.769, 8.031, 7.694], [3.126, 4.056, 10.339], [6.704, 9.218, 7.724], [0.27, 7.122, 8.952], [8.658, 6.04, 12.665], [3.265, 4.152, 5.49], [8.193, 6.123, 5.98], [9.105, 8.671, 5.454], [2.48, 2.67, 10.941], [6.268, 0.645, 10.898], [0.125, 9.952, 11.67], [7.144, 1.912, 11.49], [9.963, 10.041, 5.766], [0.976, 9.902, 5.247], [5.645, 8.907, 6.538], [2.952, 1.328, 8.439], [8.081, 9.213, 11.219], [1.862, 3.549, 19.224], [4.336, 5.084, 10.505], [3.692, 0.171, 14.43], [9.141, 10.434, 11.204], [4.376, 5.708, 13.632], [9.78, 6.683, 10.155], [2.338, 2.895, 6.017], [8.551, 1.217, 12.006], [3.782, 6.53, 9.913], [5.675, 4.594, 9.786], [3.351, 7.867, 7.613], [0.69, 3.065, 5.885], [9.98, 10.101, 7.388], [4.397, 5.188, 6.128], [6.706, 8.511, 10.673], [6.151, 9.04, 9.222], [4.6, 5.535, 12.017], [5.934, 4.643, 5.925], [2.359, 10.478, 5.862], [3.961, 5.355, 7.696], [3.424, 9.337, 5.44], [2.252, 0.192, 7.494], [2.692, 1.472, 5.267], [4.458, 0.77, 8.702], [8.807, 7.499, 6.587], [10.143, 7.243, 7.45], [4.354, 6.725, 5.513], [0.952, 8.464, 9.592], [8.291, 4.688, 10.473], [7.26, 2.538, 9.922], [9.003, 0.622, 8.17], [7.481, 0.161, 7.74], [3.007, 1.632, 14.37], [4.26, 5.314, 22.391], [5.41, 3.564, 22.815], [8.386, 8.917, 18.723], [3.032, 3.238, 15.761], [5.91, 3.771, 17.279], [0.582, 10.63, 17.185], [10.66, 3.573, 22.819], [4.826, 5.517, 18.018], [4.63, 8.357, 17.667], [4.012, 3.118, 17.768], [2.968, 3.571, 22.766], [5.853, 5.861, 14.222], [5.73, 5.315, 21.002], [9.769, 5.702, 15.863], [0.897, 3.285, 14.848], [5.729, 8.816, 20.999], [10.656, 10.572, 22.814], [5.712, 10.37, 17.364], [8.215, 10.571, 22.765], [8.257, 8.82, 20.808], [5.731, 1.818, 20.996], [6.994, 5.389, 16.561], [2.965, 10.568, 22.762], [1.668, 10.596, 19.144], [8.266, 7.627, 14.984], [3.009, 1.823, 20.807], [1.895, 1.685, 16.925], [3.007, 8.822, 20.802], [1.782, 9.074, 17.047], [5.407, 10.567, 22.812], [5.405, 7.065, 22.814], [2.185, 7.022, 19.046], [6.146, 7.015, 17.496], [1.595, 10.573, 21.289], [2.849, 1.794, 18.741], [8.258, 5.319, 20.81], [10.656, 7.069, 22.815], [10.147, 9.941, 15.621], [8.213, 7.073, 22.765], [5.118, 3.247, 15.491], [6.849, 3.567, 21.29], [8.135, 1.828, 18.622], [1.599, 3.573, 21.291], [4.186, 10.741, 18.586], [7.1, 8.887, 17.12], [8.26, 1.822, 20.808], [6.999, 10.578, 19.142], [8.217, 3.57, 22.766], [7.842, 5.799, 14.548], [4.258, 8.816, 22.388], [9.508, 8.82, 22.393], [2.865, 5.19, 18.537], [6.845, 7.067, 21.29], [9.511, 5.319, 22.394], [2.964, 7.072, 22.758], [4.263, 1.817, 22.39], [9.457, 10.698, 18.422], [10.035, 7.945, 15.79], [6.846, 10.568, 21.289], [0.48, 8.822, 21.003], [9.513, 2.79, 17.385], [6.943, 3.417, 19.055], [7.095, 7.235, 19.142], [3.614, 7.163, 13.731], [9.512, 1.822, 22.394], [2.94, 8.877, 18.605], [0.481, 1.826, 21.003], [3.009, 5.317, 20.805], [1.594, 7.071, 21.286], [9.776, 7.993, 17.753], [6.746, 1.697, 17.106], [0.479, 5.321, 21.001], [6.828, 2.675, 14.478], [6.168, 1.219, 8.969], [1.526, 4.317, 13.293], [2.552, 9.534, 14.161], [8.462, 3.703, 14.796], [4.583, 2.72, 13.24], [4.638, 10.485, 15.7], [4.653, 10.584, 13.11], [4.484, 0.1, 11.26], [3.828, 1.897, 11.516], [3.355, 4.527, 14.062], [1.225, 1.86, 13.556], [6.434, 2.734, 12.623], [2.141, 4.764, 16.755], [9.956, 3.864, 15.884], [3.931, 7.499, 11.628]]}, "run_times": ["melt and quench of 2 cells with the learned potential PET-MAD, 64 runs (160 atoms): 2,686 to 5,239 s each on 4 vCPUs (AMD EPYC, Intel Xeon).", "r²SCAN relaxation, 127 runs (160 atoms): 99 to 911 s each on 16 vCPUs (AMD EPYC, Intel Xeon).", "HSE06 single point, 3 runs (160 atoms): 622 to 738 s each on 16 vCPUs (Intel Xeon)."]}